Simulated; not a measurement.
{"formula": "Li4RuIrO6", "space_group": "C2", "property": "refractive index and optical absorption", "method": {"name": "r²SCAN by independent particles, moved to HSE06's gap, without excitons, local fields, phonons or spin–orbit coupling", "program": "The DFT code (and the DFT code for the ground state's spin–orbit coupling)", "known_error": "In our test on PbTe, whose gap spin–orbit coupling nearly closes, this method falsely made it a solar cell of 28% efficiency."}, "notes": ["Spin–orbit coupling, which is left out, may change the gap and this spectrum.", "The onsets share the error of HSE06's gap. In our one test on a magnet of a 4d or 5d metal HSE06's gap was about 2 eV wider than the measured one, and in 44 magnetic insulators of 3d metals it missed by 0.7 eV on average.", "The remaining notes are on the crystal's structure and ground state.", "The ground state's two gaps alone don't show whether spin–orbit coupling has inverted the bands.", "With spin–orbit coupling a gap in r²SCAN is usually too narrow, unless the bands are inverted, so it needn't be nearer the real one than the gap without.", "The magnetic orders were compared without spin–orbit coupling, which is strong on Ru and Ir, and can change which is lowest.", "r²SCAN can choose the wrong magnetic order, or give one to a crystal that really has none."], "caution": "Some of these results are doubtful; see the notes after them.", "values": {"refractive_index_at_long_wavelengths": 3.27, "electronic_permittivity": 11.1, "refractive_index_at_589_nm": 0.91, "refractive_index_at_589_nm_by_polarisation": {"along b": 0.37, "along a": 0.36, "perpendicular to the ab plane": 2.01}, "birefringence_at_long_wavelengths": 1.367, "birefringence_at_589_nm": 1.655, "abbe_number": null, "onset_of_direct_absorption_at_1_per_μm_eV": 1.14, "onset_above_band_gap_eV": 0.08, "onset_of_direct_absorption_at_10_per_μm_eV": 1.14, "direct_absorption_at_589_nm_per_μm": 26, "efficiency_of_an_ideal_solar_cell_0.5_μm_thick_by_direct_absorption_percent": 28.9}, "structure": {"cell": {"a": 5.054, "b": 8.748, "c": 5.123, "beta": 109.17}, "sites": [["Li", "2a", 0, 0, 0], ["Li", "2a", 0, 0.3185, 0], ["Li", "2a", 0, 0.6582, 0], ["Li", "2b", 0, 0.1585, 0.5], ["Ru", "2b", 0, 0.8254, 0.5], ["Ir", "2b", 0, 0.4918, 0.5], ["O", "4c", 0.2381, 0.6626, 0.7381], ["O", "4c", 0.2435, 0.9854, 0.7373], ["O", "4c", 0.2444, 0.8271, 0.2644]], "relaxed_in": "r²SCAN", "starting_structure": "a calculated one from the Open Quantum Materials Database"}, "ground_state": {"method": "r²SCAN", "program": "The DFT code, and the DFT code for spin–orbit coupling, in r²SCAN's locally collinear form", "energy_above_hull_meV_per_atom": 17, "magnetic_order": "antiferromagnetic"}, "notes_on_the_results": {"notes": ["Spin–orbit coupling takes much of r²SCAN's gap, so this spectrum, which lacks it, may be far from the real one.", "Every transition is moved up by 0.64 eV, which makes the least direct gap 1.14 eV, as in HSE06. The band gap in HSE06 is 1.06 eV, and without phonons nothing is absorbed between the two.", "The transition across r²SCAN's least direct gap is weak: its Kane energy 2|p|²/m is 0.21 eV, as a mean over polarisations. No transition at that point up to 3.0 eV higher has a mean Kane energy of 1 eV. But absorption is strong just above that gap, so the transition across the least direct gap doesn't describe the edge.", "Some polarisation reaches 1 per μm at 1.14 eV, and at 1.26 eV all of them do, a spread of 0.12 eV. The first polarisation lies along b and the last perpendicular to the ab plane, 90° apart.", "Up to 8 eV, the mean ε₂, smoothed by 0.1 eV, has peaks of 21 at 1.3 eV, 4.5 at 4.0 eV and 9.8 at 7.0 eV.", "Light of 589 nm lies above the direct gap, so the index there is the real part of a complex one, which we haven't tested and which can change fast with the wavelength. The mean index rises by 0.5897 from 656 to 486 nm, for an Abbe number of -0.2, which doesn't count, since the crystal absorbs at or near those wavelengths.", "The mean indices, the absorption, its onsets and the efficiency are from n and k averaged over the three principal polarisations, whose permittivities are the eigenvalues of the complex tensor. The electronic permittivity is the mean of those eigenvalues in the static limit, and so needn't be the mean index squared. At 589 nm the three polarisations have indices of 0.36, 0.37 and 2.01, and coefficients 4πk/λ of 36, 38 and 2.9 per μm. The onsets that are given for single polarisations are for linear ones, which needn't be these. Where the polarisations differ much, a real film or powder can be far from their mean, depending on its grains' size and orientation. For the first and second polarisations, ε₁ is negative, and a flat face would reflect 70% of the light, so the coefficient says how fast light dies away inside the crystal, and not how much of a beam is absorbed. Strong transitions at lower photon energies push at least one polarisation's ε₁ near or below zero there. Local fields and those transitions' lifetimes would move and weaken that resonance, so the values at this wavelength are only rough.", "Sunlight (AM1.5G) offers 45.2 mA/cm² above the band gap of 1.06 eV, of which a film 500 nm thick on a mirror, with no reflection at its front, absorbs 40.9 by direct transitions. With only the radiative loss of a perfect absorber with that gap, a film's efficiency would be 28.9%. That is as uncertain as the absorption near the edge.", "The shift exceeds the gap that it corrects, so the strength of the absorption near the edge is uncertain. Where that absorption is strong, the index is uncertain too, even at long wavelengths. In a magnet one shift for all transitions is crude, and those within an ion's own shell, which colour many such crystals, are missing. If p, d or f levels of Ir form a band edge, spin–orbit coupling mixes them, which can brighten a weak or forbidden transition, though not one that parity forbids, and can shrink the spread between polarisations.", "HSE06 can hold up moments and open a false gap in a compound of a 4d or 5d metal that is really a metal, as many ruthenates and molybdates are.", "The remaining notes are on the crystal's structure and ground state.", "Without a U, the gap in r²SCAN of a compound with moments on an open d shell can be several times too narrow.", "The two runs' gaps are 0.17 eV with the coupling and 0.34 eV without it. The spins' common axis was held where it started, and another may be lower in energy.", "With spin–orbit coupling, Ir's spin density can point many ways within each atom, and r²SCAN has no unique form for that. The run with it takes the locally collinear form, which follows the spin's direction at each point. The gap and Ir's spin can depend strongly on that choice, and on the code. The projected form, which is the DFT code's default and takes only the spin along one axis, tends to give narrower gaps, and the multicollinear form wider ones. None is known to be the most accurate."]}, "run_times": {"this_property": ["HSE06 single point with band energies (24 atoms, 32 k-points, bands at 10 k-points, spin-polarised): 52 s on 16 vCPUs (AMD EPYC).", "r²SCAN single point with independent-particle optics (24 atoms, 225 k-points, 156 bands, k·p interpolation between the k-points, spin-polarised): 2.7 min on 16 vCPUs (Intel Xeon).", "r²SCAN single point with independent-particle optics (24 atoms, 225 k-points, 1 k-point for the optics, 47 empty bands, spin-polarised): 64 s on 16 vCPUs (Intel Xeon).", "Together these used 74 vCPU-minutes."]}}